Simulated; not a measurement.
{"formula": "CaAgSF", "space_group": "P4/nmm", "property": "band gap under pressure", "method": {"name": "r²SCAN, from cells of slightly less and more volume with the shape and atoms relaxed, at 0 K", "program": "dft", "known_error": "In our tests of r²SCAN on nine mostly stiff crystals without moments, the gap's dE/d ln V was on average 1.0 eV from the measured one and its dE/dP 7 meV per GPa, though a soft crystal's error per GPa can be many times that."}, "notes": ["The remaining notes are on the crystal's structure and ground state.", "r²SCAN puts Cu's and Ag's filled d levels too high, so such a compound's gap is typically 0.6 to 1.1 eV too narrow, and can close."], "values": {"gap_slope_with_pressure_meV_per_GPa": 34.4, "gap_slope_with_log_volume_eV": -2.46, "least_direct_gap_slope_with_log_volume_eV": -2.46, "hydrostatic_bulk_modulus_GPa": 71.6}, "structure": {"origin_choice": 2, "cell": {"a": 3.913, "c": 8.941}, "sites": [["Ag", "2a", 0.75, 0.25, 0], ["Ca", "2c", 0.25, 0.25, 0.3554], ["S", "2c", 0.25, 0.25, 0.7931], ["F", "2b", 0.75, 0.25, 0.5]], "relaxed_in": "r²SCAN", "starting_structure": "a calculated one from the Alexandria database"}, "ground_state": {"method": "r²SCAN", "program": "dft", "energy_above_hull_meV_per_atom": 39, "band_gap_eV": 1.71, "magnetic_order": "none"}, "notes_on_the_results": {"notes": ["With 2% less and more volume (steps of 0.02 in ln V), and the shape and atoms relaxed, the pressure changes by +1.50 and −1.37 GPa, which is a bulk modulus of 71.6 GPa. Each 1% of volume changes a by 0.27% and c by 0.47%.", "The r²SCAN gap changes by +49 meV when squeezed and by −49 meV when stretched, so dE/d ln V is −2.46 eV and dE/dP is 34.4 meV per GPa.", "The gap stays direct, so the least direct gap has nearly the same slope."]}, "run_times": {"this_property": ["r²SCAN relaxation in a fixed cell, 7 runs (8 atoms, 294 k-points): from 11 s (1 step) to 19 s (3 steps) on 4 vCPUs (AMD EPYC), summing to 1.8 min.", "r²SCAN single point with band energies, 3 runs (8 atoms, 64 k-points, bands at 24 k-points): 6 to 9 s each on 4 vCPUs (AMD EPYC), summing to 24 s.", "Together these used 8.6 vCPU-minutes."]}}